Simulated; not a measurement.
{"formula": "Ti2PdPt5", "space_group": "Pbam", "property": "Bader charges", "method": {"name": "r²SCAN, with Bader's analysis of the density", "program": "our DFT code", "known_error": "In our tests on over 100 crystals, our DFT code's and VASP's mean charges of an element differed by 0.01 e in the median, and by about 0.3 e at most, in perchlorates, where our DFT code's match a calculation with all the electrons."}, "notes": ["A Bader charge is not an oxidation state: in a salt it's usually smaller, and in an alloy it also counts how the atoms share the space.", "Our own script averages the atoms' charges, and gives any maximum of the density on a bond between two like atoms of a non-metal or metalloid to those atoms.", "Electrons between the atoms, as in an electride, count as an atom's unless the density has a maximum there.", "The values leave out spin–orbit coupling."], "values": {"mean_charges_e": {"Ti": 1.68, "Pd": -0.28, "Pt": -0.62}, "mean_basin_volumes_Å3": {"Ti": 8.9, "Pd": 15.1, "Pt": 17.4}}, "structure": {"cell": {"a": 5.532, "b": 11.067, "c": 3.923}, "sites": [["Ti", "4g", 0.2477, 0.3747, 0], ["Pd", "2b", 0, 0, 0.5], ["Pt", "2d", 0, 0.5, 0.5], ["Pt", "4g", 0.2488, 0.1242, 0], ["Pt", "4h", 0.0006, 0.7498, 0.5]], "relaxed_in": "r²SCAN", "starting_structure": "a calculated one from the Alexandria database"}, "ground_state": {"method": "r²SCAN", "program": "our DFT code", "energy_above_hull_meV_per_atom": 4, "magnetic_order": "none"}, "run_times": {"this_property": ["Our DFT code, r²SCAN single point with Bader charges (16 atoms, 378 k-points): 16 s on 16 vCPUs (AMD EPYC)."]}}